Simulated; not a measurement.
{"formula": "RhIr2Ga4", "space_group": "I4/mmm", "property": "Mössbauer parameters", "of": {"nucleus": "193Ir"}, "method": {"name": "r²SCAN", "program": "dft", "known_error": "These runs use's own PAW data, which differ from the ground state's."}, "notes": ["Spin–orbit coupling is left out, which can move the gradients at and beside Ir. In our tests it moved some heavy elements' by next to nothing, and Bi's in Bi₂Se₃ by over half."], "structure": {"cell": {"a": 6.043, "c": 5.816}, "sites": [["Rh", "2a", 0, 0, 0], ["Ir", "4c", 0, 0.5, 0], ["Ga", "8f", 0.25, 0.25, 0.25]], "relaxed_in": "r²SCAN", "starting_structure": "a calculated one from the Alexandria database"}, "values": {"sites": {"Ir": {"isomer_shift_mm_per_s": -0.77, "quadrupole_splitting_mm_per_s": 0.64, "Vzz_1e21_V_per_m2": 4.17, "asymmetry": 0.02, "Vzz_axis": "at right angles to c"}}}, "ground_state": {"method": "r²SCAN", "program": "dft", "energy_above_hull_meV_per_atom": 103, "magnetic_order": "none"}, "notes_on_the_results": {"notes": ["The parameters are for atoms at rest. Velocities are for the γ ray of 73 keV. The splitting has the sign of eQVzz, for the ground level's tabulated quadrupole moment Q of +751 mb (Stone, IAEA, INDC(NDS)-0833, 2021).", "By Löwdin's projections in the DFT code, Ir's d orbitals hold 8.14 electrons, and dxy + dx²−y² − (dxz + dyz)/2 − dz² is +0.05, with z along the axis of Vzz. These counts move charge from anions to cations, so they compare only between sites with like neighbours, and to about 0.03 electron. A positive imbalance makes Vzz more positive, but uneven p orbitals, which aren't counted, often outweigh it.", "The isomer shift is against Ir metal, from the density at the nucleus by a straight line that is fitted to the measured shifts of 7 sites. So few sites make the known error itself unsure, and five of them are complex ions, which we calculated in salts of our own choice."]}, "run_times": {"this_property": ["r²SCAN single point with electric field gradients (7 atoms, 16×16×16 k-mesh): 83 s on 4 vCPUs (Intel Xeon).", "r²SCAN single point with electric field gradients on a coarser k-mesh as a check (7 atoms, 12×12×12 k-mesh): 22 s on 4 vCPUs (Intel Xeon).", "r²SCAN single point (7 atoms, 768 k-points): 27 s on 4 vCPUs (Intel Xeon).", "Together these used 8.8 vCPU-minutes."]}}